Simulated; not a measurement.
{"formula": "MgAu2Zn", "space_group": "P4/mmm", "property": "optical response and colour of a metal", "method": {"name": "r²SCAN", "program": "dft", "known_error": "In our tests on 21 metals, its reflectance near 633 nm missed the measured one by 4 percentage points in the median, but by 19 to 28 in copper, TiN and AuAl₂, and in an earlier test by 38 in VN."}, "notes": ["The spectrum is that of independent particles, without local fields or spin–orbit coupling. The free electrons' damping isn't calculated, but taken as 0.1 eV. The transitions between bands are smeared by 0.1 eV, and their lifetimes, which would smooth peaks and dips, are left out.", "A reflectance is a flat surface's at normal incidence, and the colour is that of its mirror reflection in daylight. They and ε are means over polarisations. The film is free-standing and has that mean ε, and the sunlight is AM1.5G. The sphere is far smaller than the wavelength, and a value for a range is a mean over photon energy. The dip is the lowest clear local minimum from 390 to 750 nm, and its place is only rough.", "r²SCAN puts the filled d bands of Au too high, so any transitions from them begin too low, in a true metal by some tenths of an eV.", "The lowest plasmon is taken as the first energy at which ε₁ rises through zero with an ε₂ under 2, or under 5 if that zero is sharp."], "caution": "The crystal's structure or ground state is in some doubt; see the notes after the results.", "values": {"unscreened_plasma_energy_of_free_electrons_eV": 8.87, "polarisation_of_plasmon_and_onset": "none, as they are those of the mean ε", "lowest_plasmon_eV": null, "interband_onset_eV": null, "reflectance_percent": {"450 nm": 84, "550 nm": 80, "633 nm": 77, "650 nm": 78}, "permittivity_at_633_nm": {"ε1": -22, "ε2": 19}, "dip_in_reflectance": {"wavelength_nm": 620, "reflectance_percent": 77}, "interband_ε2": {"0.5 eV": 26, "0.75 eV": 20, "1 eV": 20, "1.25 eV": 23, "1.5 eV": 23, "2 eV": 18, "3 eV": 4.0, "5 eV": 2.9}, "plasmonic_quality_−ε1/ε2_at_633_nm": 1.1, "colour_CIELAB": {"L*": 91, "a*": 0, "b*": -3, "C*": 3}, "sunlight_absorbed_by_an_opaque_piece_percent": 17, "daylight_through_a_10_nm_film_percent": 19, "width_of_hyperbolic_range_eV": 0.0, "absorption_of_a_small_sphere_in_water_um2_per_um3": {"400 to 700 nm": 9.1, "700 to 1350 nm": 2.3}, "mean_interband_ε2_from_800_to_2500_nm": 22}, "structure": {"cell": {"a": 4.418, "c": 3.373}, "sites": [["Mg", "1a", 0, 0, 0], ["Au", "2e", 0, 0.5, 0.5], ["Zn", "1c", 0.5, 0.5, 0]], "relaxed_in": "r²SCAN", "starting_structure": "a calculated one from the Open Quantum Materials Database"}, "ground_state": {"method": "r²SCAN", "program": "dft", "energy_above_hull_meV_per_atom": 17, "magnetic_order": "none"}, "notes_on_the_results": {"notes": ["The mean ε₁ first rises through zero at 7.42 eV, but with an ε₂ of 2.7 that is too damped to count as a plasmon. With such a loss a zero counts only if its width is under a fifth of its energy, and this one's width is more than that energy. The mean ε has no plasmon up to 23 eV.", "Up to 8 eV, the mean ε₂ of the transitions between bands has a local peak of 3.4 at 6.4 eV. It is already over 1 at 0.3 eV, the lowest energy that is looked at, so no onset is given.", "Between 0.5 and 5 eV, a small sphere of it in water absorbs with its most prominent peak at 4.32 eV, where its cross-section for each volume is 157 μm² per μm³ and ε is −3.0 + 2.8i. The sphere's plasmon needs ε₁ near −3.5 and a small ε₂.", "From 7.59 eV to 8 eV, the highest that is looked at, ε₁ is negative for one polarisation and positive for another, and that is the widest of several such stretches. But to count as hyperbolic it has to be larger in size than ε₂ in both, and no such range is 0.05 eV wide. Within that stretch it comes nearest at 7.93 eV, where ε is 0.16 + 2.6i across c and −0.16 + 2.5i along c.", "The remaining notes are on the crystal's structure and ground state.", "The crystal lies 17 meV per atom above another structure of this formula, one from OQMD in space group P6_3/mmc."]}, "run_times": {"this_property": ["r²SCAN single point with independent-particle optics (4 atoms, 882 k-points, 441-point k-mesh for the optics, 54 bands, k·p interpolation between the k-points): 21 s on 4 vCPUs (AMD EPYC)."]}}